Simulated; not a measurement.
{"formula": "CuGeAsS", "space_group": "R3m", "property": "point defect", "of": {"defect": "C on As's site"}, "method": {"name": "HSE06 supercell at one k-point, with the atoms held where r²SCAN left them after a search in PBEsol, and corrected for its size", "program": "VASP 6.6.1, with our DFT code for the band gap and the permittivities, and pydefect 0.10.1 for the correction", "known_error": "Only two deep acceptors' levels were checked, which were 0.06 and 0.13 eV deeper than measured; those tests had no host whose gap r²SCAN closes."}, "notes": ["Charges from +1 to −1 were calculated, in a supercell of 48 atoms whose images lie 10.2 Å apart. There, at one mean-value k-point, away from Γ, VASP relaxed six defect structures with PBEsol, and then, with r²SCAN, the best at each charge that the defect held. A relaxation stops, often at its first step in the second functional, once it is predicted to gain under 4 meV more in the first or 8 meV in the second, and that gain is counted. One that runs out of steps may have up to 50 meV left. The size correction (after Kumagai and Oba) uses a static permittivity of 11.7 to 11.8 by axis, from our DFT code's perturbation theory with r²SCAN. That functional gives this crystal next to no gap, so the permittivity is a rough one, from a coarse k-mesh that avoids the points of high symmetry, and with the response to a field in HSE06.", "A shallow level's depth isn't the hybrid's own, since the model takes its mass and permittivity from the study in r²SCAN.", "The remaining notes are on the crystal's structure and ground state.", "r²SCAN puts Cu's and Ag's filled d levels too high, so such a compound's gap is typically 0.6 to 1.1 eV too narrow, and can close."], "caution": "Some of these results are doubtful; see the notes after them.", "values": {"host_band_gap_eV": 0.39, "stable_charges": [0, -1], "transition_levels": [{"charges": "0/-1", "above_valence_band_eV": 0.07, "below_conduction_band_eV": 0.32, "kind": "shallow acceptor"}]}, "structure": {"cell": {"a": 3.843, "c": 18.811}, "sites": [["Cu", "3a", 0, 0, 0], ["Ge", "3a", 0, 0, 0.4823], ["As", "3a", 0, 0, 0.8728], ["S", "3a", 0, 0, 0.3642]], "relaxed_in": "r²SCAN", "starting_structure": "a calculated one from the Alexandria database"}, "ground_state": {"method": "r²SCAN", "program": "our DFT code", "energy_above_hull_meV_per_atom": 0, "magnetic_order": "none"}, "notes_on_the_results": {"notes": ["VASP then ran HSE06 on two of the defect's structures and on the perfect cell, with the atoms held. Those are the states that were stable in r²SCAN or might become so, and the hybrid hasn't tested any other charge. The valence-band top is the perfect cell's highest level, moved by r²SCAN's step from its k-point to the true top, and the gap of 0.4 eV is HSE06's by our DFT code.", "As the Fermi level rises through the gap, the defect's charge goes from 0 to −1. (0/−1) is shallow: no deeper state of its hole was found, and a hydrogen-like model with a calculated band mass of 0.77 free-electron masses binds it by roughly 0.075 eV. No positive state was found to be stable in the gap.", "Counting from the valence-band top, the study from r²SCAN's energies, in the same gap, has (0/−1) shallow, about 0.075 eV from the valence-band top by a hydrogen-like model.", "At a charge of −1, it has 1 Cu at 1.99 Å and 3 Ge at 2.04 Å, where As had 1 Cu at 2.39 Å and 3 Ge at 2.47 Å, and lies 0.3 Å off the site.", "In HSE06 some of the charge is in a band at a charge of 0, so that state is left out.", "These further numbers aren't settled. A state at a charge of 0 isn't counted, since some of the charge is in a band. If it is counted, then by HSE06's own states, at 0 and −1, (0/−1) lies 0.03 eV above the valence-band top. The energy of so spread a hole depends on the cell. At its one k-point, the perfect crystal's highest filled level lies 0.27 eV below the valence-band top, and the hole gains up to 0.14 eV by exchange with itself.", "With so narrow a gap in r²SCAN the bands are far from parabolic, so the band mass is rough, and so is a shallow level's depth. Only the nearest neighbours are listed, so longer bonds may be left out.", "In r²SCAN the crystal's bands meet or nearly do, so its step to the valence-band top is rough."]}, "run_times": {"this_property": ["Our DFT code, r²SCAN single point, 2 runs (4 atoms): 3 s (108 k-points) and 12 s (2,916 k-points) on 4 vCPUs (AMD EPYC).", "Our DFT code, HSE06 single point with band energies, 3 runs (4 atoms, 196 k-points): from 29 s to 47 s (both of those: bands at 3 k-points) on 16 vCPUs (AMD EPYC), summing to 1.9 min.", "Our DFT code, HSE06 single point (4 atoms, 196 k-points): 29 s on 16 vCPUs (AMD EPYC).", "Our DFT code, r²SCAN single point with band energies (4 atoms, 256 k-points, bands at 4 k-points): 7 s on 4 vCPUs (AMD EPYC).", "Our DFT code, r²SCAN DFPT permittivity and Born charges with their ground state, stopped by an error (4 atoms, 108 k-points): 6 s on 16 vCPUs (AMD EPYC).", "Our DFT code, HSE06 DFPT permittivity and Born charges with their ground state (4 atoms, 108 k-points): 8.4 min on 16 vCPUs (AMD EPYC).", "Our DFT code, r²SCAN DFPT Γ-point phonons with their ground state (4 atoms, 108 k-points): 3.8 min on 4 vCPUs (AMD EPYC).", "pydefect, finite-size charge corrections, 6 runs: 1 to 3 s each on 4 vCPUs (AMD EPYC), summing to 11 s.", "Its runs, timed or not, include those on the perfect crystal, and the semilocal search for the defect's structures."]}}